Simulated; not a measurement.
{"formula": "K6H2ClF3", "space_group": "C2/m", "property": "orbital make-up of the electronic states", "method": {"name": "r²SCAN, with Löwdin's projections of the states", "program": "our DFT code", "known_error": "In our tests on 61 crystals, our DFT code and VASP agreed within 0.05 eV on a centre and 1 point on a share nine times in ten, but another choice of orbitals often changes a share by 10 to 60% of itself, and typically moves a centre by 0.1 eV, or by 0.3 for an early metal's d and 0.7 for a metal's p."}, "notes": ["Our DFT code projects the states on free atoms' orbitals, made orthogonal by Löwdin's method, and our own script averages over energy, so counts and shares are approximate.", "A shell's centre is the mean energy of the middle 80% of its filled states, over all its element's atoms, and its marks are the means around their 10% and 90% points. Its count includes its share of the bonds, so a formally empty shell has one too.", "What a shell has below the lowest energy that is counted, as in the 2s bands of N, O and F, is left out, so its count can be short.", "Energies are from the valence-band top, and states are counted down to −12 eV, or −17 for K 3p. A shell may have gaps between its marks, so its centre is a mean and needn't be a level. Weight in a distant band can pull a mark far out, and the centre too.", "The shares of the highest filled and the lowest empty state are means over any states that are degenerate with them. Those within 0.3 eV can differ, since a flatter band nearby can outweigh that state.", "The remaining notes are on the crystal's structure and ground state.", "The gap in r²SCAN is typically 20 to 30% too narrow, by our tests."], "caution": "Some of these results are doubtful; see the notes after them.", "values": {"filled_shells": {"K 3p": {"electrons_per_atom": 6.0, "centre_eV": -12.81, "lower_mark_eV": -13.0, "upper_mark_eV": -12.6}, "H 1s": {"electrons_per_atom": 1.6, "centre_eV": -0.21, "lower_mark_eV": -0.6, "upper_mark_eV": 0.0}, "Cl 3p": {"electrons_per_atom": 5.7, "centre_eV": -2.55, "lower_mark_eV": -2.9, "upper_mark_eV": -2.3}, "F 2p": {"electrons_per_atom": 5.8, "centre_eV": -3.23, "lower_mark_eV": -3.4, "upper_mark_eV": -3.1}}, "shares_within_0.3_eV_of_the_valence_band_top_percent": {"H 1s": 85, "Cl 3p": 1, "F 2p": 1, "the rest": 14}, "shares_within_0.3_eV_of_the_conduction_band_bottom_percent": {"Cl 3p": 2, "H 1s": 1, "F 2p": 1, "the rest": 96}, "shares_of_the_highest_filled_state_percent": {"H 1s": 92, "Cl 3p": 1, "the rest": 8}, "shares_of_the_lowest_empty_state_percent": {"Cl 3p": 3, "the rest": 97}}, "structure": {"cell": {"a": 17.314, "b": 3.959, "c": 7.952, "beta": 103.48}, "sites": [["K", "4i", 0.1646, 0, 0.5896], ["K", "4i", 0.1768, 0, 0.0806], ["K", "4i", 0.4955, 0, 0.2786], ["H", "4i", 0.3316, 0, 0.6622], ["Cl", "2a", 0, 0, 0], ["F", "2c", 0, 0, 0.5], ["F", "4i", 0.3331, 0, 0.1712]], "relaxed_in": "r²SCAN", "starting_structure": "a calculated one from the Alexandria database"}, "ground_state": {"method": "r²SCAN", "program": "our DFT code", "energy_above_hull_meV_per_atom": 29, "magnetic_order": "none"}, "notes_on_the_results": {"notes": ["The highest energy at which K 3p holds most of the states is −12.44 eV, and the next band begins 8.85 eV above that.", "The rest of the states lies in shells that aren't named, such as most elements' outer s, or in no orbital, as between the atoms. At the conduction-band bottom it is so large that the named shells are a poor description. Most metals' empty p shells aren't projected on, so their neighbours' counts and shares take in part of that weight."]}, "run_times": {"this_property": ["Our DFT code, r²SCAN single point with density of states (12 atoms, 196 k-points, 1,575-point k-mesh for the density of states): 46 s on 16 vCPUs (Intel Xeon)."]}}